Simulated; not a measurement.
{"formula": "ZnGaON", "space_group": "Pca2_1", "property": "point defect", "of": {"defect": "C on N's site"}, "method": {"name": "HSE06 supercell at one k-point, with the atoms held where r²SCAN left them after a search in PBEsol, and corrected for its size", "program": "VASP 6.6.1, with our DFT code for the band gap and the permittivities, and pydefect 0.10.1 for the correction"}, "notes": ["Charges from +1 to −1 were calculated, in a supercell of 64 atoms whose images lie 10.0 Å apart. There, at one mean-value k-point, away from Γ, VASP relaxed nine defect structures with PBEsol, and then, with r²SCAN, the best at each charge that the defect held. A relaxation stops, often at its first step in the second functional, once it is predicted to gain under 4 meV more in the first or 8 meV in the second, and that gain is counted. One that runs out of steps may have up to 50 meV left. The size correction (after Kumagai and Oba) uses a static permittivity of 9.0 to 10.6 by axis.", "Each charge's spin was chosen at a k-point that splits degenerate levels, and in PBEsol unless another came close there, so a higher one may be the true one. Only the nearest neighbours are listed, so longer bonds may be left out.", "The remaining notes are on the crystal's structure and ground state.", "The gap of an oxide of Zn, Cd, In or tetravalent Sn in r²SCAN is often half the real one."], "caution": "Some of these results are doubtful; see the notes after them.", "structure": {"cell": {"a": 5.561, "b": 6.41, "c": 5.206}, "sites": [["Zn", "4a", 0.0792, 0.1336, 0], ["Ga", "4a", 0.0876, 0.6168, 0.0008], ["O", "4a", 0.0735, 0.1325, 0.3904], ["N", "4a", 0.0905, 0.6184, 0.3694]], "relaxed_in": "r²SCAN", "starting_structure": "a calculated one from the Open Quantum Materials Database"}, "values": {"host_band_gap_eV": 2.68, "stable_charges": [1, 0, -1], "transition_levels": [{"charges": "+1/0", "above_valence_band_eV": 0.48, "below_conduction_band_eV": 2.2}, {"charges": "0/-1", "above_valence_band_eV": 1.36, "below_conduction_band_eV": 1.32}]}, "ground_state": {"method": "r²SCAN", "program": "our DFT code", "energy_above_hull_meV_per_atom": 10, "magnetic_order": "none"}, "notes_on_the_results": {"notes": ["VASP then ran HSE06 on four of the defect's structures and on the perfect cell, with the atoms held. Those are the states that were stable in r²SCAN or might become so, and the hybrid hasn't tested any other charge. The valence-band top is the perfect cell's highest level, moved by r²SCAN's step from its k-point to the true top, and the gap of 2.7 eV is HSE06's by our DFT code.", "As the Fermi level rises through the gap, the defect's charge goes from +1 to 0, then −1. (+1/0) lies 0.48 eV above the valence-band top and 2.20 eV below the conduction-band bottom. (0/−1) lies 1.36 eV above the valence-band top and 1.32 eV below the conduction-band bottom.", "Counting from the valence-band top, the study from r²SCAN's energies, in the same gap, has (+1/0) at 0.64 eV; (0/−1) at 1.43 eV.", "At a charge of −1, it has 3 Ga at 1.91 Å and 1 Zn at 1.94 Å, where N had 3 Ga at 1.92 Å and 1 Zn at 1.97 Å. At a charge of 0, with one unpaired electron and 43% of the atoms' spin on one C, it has 3 Ga at 1.96 Å and 1 Zn at 2.02 Å, where N had 3 Ga at 1.92 Å and 1 Zn at 1.97 Å. At a charge of +1, with two unpaired electrons and 40% of the atoms' spin on one C, it has 3 Ga at 1.97 to 2.02 Å and 1 Zn at 2.06 Å, where N had 3 Ga at 1.92 Å and 1 Zn at 1.97 Å.", "HSE06 often makes so wide a gap too narrow, by a few tenths of an eV or, in the widest, by over 2 eV, so levels may lie further from one edge or both than is given, and one just inside the true gap may be missed.", "The remaining notes are on the crystal's structure and ground state.", "The crystal lies 10 meV per atom above another structure of this formula, one from our own calculations in space group P3m1."], "on_the_method": {"known_error": "Only two deep acceptors' levels were checked, which were 0.06 and 0.13 eV deeper than measured."}}, "run_times": {"this_property": ["Our DFT code, r²SCAN single point (16 atoms, 48 k-points): 11 s on 4 vCPUs (AMD EPYC).", "Our DFT code, HSE06 single point (16 atoms, 54 k-points): 50 s on 16 vCPUs (AMD EPYC).", "Our DFT code, r²SCAN single point with band energies (16 atoms, 108 k-points, bands at 4 k-points): 19 s on 4 vCPUs (AMD EPYC).", "Our DFT code, r²SCAN DFPT Γ-point phonons, permittivity and Born charges with their ground state (16 atoms, 96 k-points, further k-points of its own for the field's response): 70 s on 16 vCPUs (AMD EPYC).", "pydefect, finite-size charge corrections, 16 runs: 2 to 3 s each on 4 vCPUs (AMD EPYC), summing to 42 s.", "Its runs, timed or not, include those on the perfect crystal, and the semilocal search for the defect's structures."]}}